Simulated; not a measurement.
{"formula": "MgHg2Se3", "space_group": "Imm2", "property": "point defect", "of": {"defect": "interstitial H"}, "method": {"name": "DD-RSH-CAM supercell at one k-point, with the atoms held where r²SCAN+rVV10 left them after a search in PBEsol, and corrected for its size", "program": "VASP 6.6.1, with our DFT code for the band gap and the permittivities, and pydefect 0.10.1 for the correction", "known_error": "Hydrogen's levels were 0.13 eV from measured ones on average in eight semiconductors."}, "notes": ["Those differ slightly, which adds to the error of any difference between the runs, and can by itself fail a check.", "Charges from +1 to −1 were calculated, in a supercell of 48 atoms whose images lie 10.5 Å apart. There, at one mean-value k-point, away from Γ, VASP relaxed twelve defect structures with PBEsol, and then, with r²SCAN+rVV10, the best at each charge that the defect held. A relaxation stops, often at its first step in the second functional, once it is predicted to gain under 4 meV more in the first or 8 meV in the second, and that gain is counted. One that runs out of steps may have up to 50 meV left. The size correction (after Kumagai and Oba) uses a static permittivity of 14.3 to 16.9 by axis, from our DFT code's perturbation theory with r²SCAN. That functional gives this crystal a direct gap of only 0.53 eV, so the permittivity is a rough one, from a coarse k-mesh that avoids the points of high symmetry.", "Only its likeliest places were calculated, so a lower one may have been missed. Only the nearest neighbours are listed, so longer bonds may be left out.", "A shallow level's depth isn't the hybrid's own, since the model takes its mass and permittivity from the study in r²SCAN."], "caution": "Some of these results are doubtful; see the notes after them.", "values": {"host_band_gap_eV": 1.33, "stable_charges": [1, 0], "transition_levels": [{"charges": "+1/0", "above_valence_band_eV": 1.33, "below_conduction_band_eV": 0.0, "kind": "shallow donor"}]}, "structure": {"cell": {"a": 4.314, "b": 12.865, "c": 6.041}, "sites": [["Mg", "2a", 0, 0, 0], ["Hg", "4d", 0, 0.3343, 0.0058], ["Se", "2b", 0, 0.5, 0.2712], ["Se", "4d", 0, 0.1619, 0.2479]], "relaxed_in": "r²SCAN+rVV10", "starting_structure": "a calculated one from the Alexandria database"}, "ground_state": {"method": "r²SCAN+rVV10", "program": "our DFT code", "energy_above_hull_meV_per_atom": 36, "magnetic_order": "none"}, "notes_on_the_results": {"notes": ["VASP then ran DD-RSH-CAM on two of the defect's structures and on the perfect cell, with the atoms held. Those are the states that were stable in r²SCAN or might become so, and the hybrid hasn't tested any other charge. The valence-band top is the perfect cell's highest level, moved by r²SCAN's step from its k-point to the true top, and the gap of 1.3 eV is DD-RSH-CAM's by our DFT code. These values leave out spin–orbit coupling, which narrows the ground state's gap by 0.08 eV. DD-RSH-CAM's share of exact exchange falls from 100% at short range to 12% at long range, which is the inverse of the crystal's electronic permittivity, and is half way between at 0.4 Å.", "As the Fermi level rises through the gap, the defect's charge goes from +1 to 0. (+1/0) is shallow: no deeper state of its electron was found, and a hydrogen-like model with a calculated band mass of 0.091 free-electron masses binds it by under 0.01 eV. No negative state was found to be stable in the gap.", "Counting from the valence-band top, the study from r²SCAN+rVV10's energies, in HSE06's gap of 1.0 eV, has (+1/0) shallow, under 0.01 eV from the conduction-band bottom by a hydrogen-like model.", "At a charge of +1, it has 1 Se at 1.49 Å, and one Hg atom has moved 0.8 Å away from it.", "In DD-RSH-CAM some of the charge is in a band at a charge of 0, so that state is left out.", "These further numbers aren't settled. A state at a charge of 0 isn't counted, since some of the charge is in a band. If it is counted, then by DD-RSH-CAM's own states, at +1 and 0, (+1/0) lies 0.89 eV inside the conduction band. The energy of so spread an electron depends on the cell. At its one k-point, the perfect crystal's lowest empty level lies 1.21 eV above the conduction-band bottom, and the electron gains up to 0.20 eV by exchange with itself.", "The remaining notes are on the crystal's structure and ground state.", "In r²SCAN+rVV10, a gap as narrow as this crystal's is often half the real one, or less."]}, "run_times": {"this_property": ["Our DFT code, r²SCAN DFPT permittivity and Born charges with their ground state (6 atoms, 240 k-points, further k-points of its own for the field's response): 74 s on 16 vCPUs (Intel Xeon).", "Our DFT code, RPA@r²SCAN dielectric matrix at one q-point with its ground state (6 atoms, 9 k-points, 699 empty bands, 150 eV screening cutoff): 27 s on 16 vCPUs (AMD EPYC).", "Our DFT code, DD-RSH-CAM single point (6 atoms, 135 k-points): 44 s on 16 vCPUs (AMD EPYC).", "Our DFT code, r²SCAN single point, 2 runs (6 atoms): 7 s (72 k-points) and 12 s (240 k-points) on 4 vCPUs (Intel Xeon 6975P-C).", "Our DFT code, r²SCAN single point with band energies, 2 runs (6 atoms, 135 k-points): 13 s (bands at 4 k-points) and 34 s (bands at 136 k-points) on 4 vCPUs.", "Our DFT code, HSE06 single point (6 atoms, 135 k-points): 59 s on 16 vCPUs (AMD EPYC).", "Our DFT code, r²SCAN single point with band energies (6 atoms, 135 k-points, bands at 4 k-points): 7 s on 4 vCPUs (AMD EPYC).", "Our DFT code, r²SCAN DFPT permittivity and Born charges with their ground state (6 atoms, 48 k-points): 3.3 min on 4 vCPUs (Intel Xeon 6975P-C).", "Our DFT code, r²SCAN DFPT Γ-point phonons with their ground state (6 atoms, 48 k-points): 7.2 min on 4 vCPUs (AMD EPYC).", "pydefect, finite-size charge corrections, 13 runs: 2 to 3 s each on 4 vCPUs (AMD EPYC), summing to 27 s.", "Its runs, timed or not, include those on the perfect crystal, and the semilocal search for the defect's structures."]}}